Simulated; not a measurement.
{"formula": "Ba3CaRu2O9", "space_group": "P6_3/mmc", "property": "surface energy and band edges", "of": {"face": "(1 0 -1 4)", "termination": "4 O, with BaRuO at 0.55 Å beneath it as cut"}, "method": {"name": "r²SCAN on a slab", "program": "dft"}, "notes": ["The cut parts a slightly buckled plane of atoms, and a face that ends in the whole plane can have very different values.", "The cut breaks 24.3 Ba–O (2.93 to 3.13 Å), 4.0 Ca–O (2.24 Å) and 4.0 Ru–O (2.04 Å) bonds per nm², for the two new faces together.", "The slab is bare and stoichiometric. A learned potential (PET-OMat) chose its cut and starting positions, from which r²SCAN relaxed it.", "The remaining notes are on the crystal's structure and ground state.", "r²SCAN can choose the wrong magnetic order, or give one to a crystal that really has none."], "caution": "The crystal's structure or ground state is in some doubt; see the notes after the results.", "values": {"surface_energy_J_per_m2": null, "ionisation_energy_eV": null, "electron_affinity_eV": null}, "structure": {"cell": {"a": 5.906, "c": 14.592}, "sites": [["Ba", "2b", 0, 0, 0.25], ["Ba", "4f", "1/3", "2/3", 0.0954], ["Ca", "2a", 0, 0, 0], ["Ru", "4f", "1/3", "2/3", 0.6585], ["O", "6h", 0.5155, 0.031, 0.25], ["O", "12k", 0.1779, 0.3558, 0.5896]], "relaxed_in": "r²SCAN", "starting_structure": "a measured one from the Crystallography Open Database", "slab": {"atoms": 120, "thickness_A": 11.9, "surface_cell": {"a": 5.91, "b": 25.13, "gamma": 90.0}}}, "ground_state": {"method": "r²SCAN", "program": "dft", "energy_above_hull_meV_per_atom": 0, "magnetic_order": "antiferromagnetic"}, "notes_on_the_results": {"notes": ["The slab, or the cell that it's set against, may not have kept the crystal's state of spins and orbitals, since the slab has under a quarter of that cell's gap. More than 3.5 Å below the face, neighbouring atoms move 0.5 Å against each other as the slab relaxes, so it may no longer be a piece of this crystal. So its figures are unreliable, and none is given as a value.", "The remaining notes are on the crystal's structure and ground state.", "Without a U, the gap in r²SCAN of a compound with moments on an open d shell can be several times too narrow.", "The ground state leaves out spin–orbit coupling, which is strong on Ru, and can change or remove the moments, and with them the order and any gap."], "on_the_method": {"known_error": "None applies, since it gives no value."}}, "run_times": {"this_property": ["The learned potential PET-OMat, first guess at the structure, which DFT may not use (30 atoms): 12 s on 4 vCPUs (AMD EPYC).", "The learned potential PET-OMat, screening and relaxations of candidate slabs, 5 runs: from 63 s (at most 96 atoms, 1 face) to 17 min (at most 200 atoms, 9 faces) on 16 vCPUs, summing to 26 min.", "r²SCAN relaxation in a fixed cell, 8 runs (spin-polarised, cell with vacuum): from 90 s (60 atoms, 6 k-points, 6 steps) to 11 min (120 atoms, 3 k-points, 10 steps) on 16 vCPUs (Intel Xeon), summing to 42 min.", "r²SCAN relaxation in a fixed cell, 2 runs (14 k-points, spin-polarised, cell with vacuum): 14 min (120 atoms, 7 steps) and 22 min (180 atoms, 6 steps) on 32 vCPUs (Intel Xeon).", "r²SCAN single point, 4 runs (spin-polarised, cell with vacuum): from 17 min (120 atoms, 30 k-points) to 44 min (180 atoms, 30 k-points) on 32 vCPUs (Intel Xeon), summing to 2.1 h.", "r²SCAN single point, 20 runs (spin-polarised): from 42 s (60 atoms, 3 k-points, cell with vacuum) to 20 min (150 atoms, 8 k-points, cell with vacuum) on 16 vCPUs (Intel Xeon), summing to 1.7 h.", "r²SCAN single point, 3 runs (30 atoms, spin-polarised): from 75 s (32 k-points) to 3.9 min (40 k-points) on 4 vCPUs (Intel Xeon), summing to 8.1 min.", "HSE06 single point, 4 runs (spin-polarised): from 1.9 min (30 atoms, 32 k-points) to 14 min (60 atoms, 6 k-points, cell with vacuum) on 16 vCPUs (Intel Xeon), summing to 29 min.", "HSE06 single point (120 atoms, 4 k-points, spin-polarised, cell with vacuum): 8.3 min on 32 vCPUs (AMD EPYC).", "r²SCAN single point with band energies (30 atoms, 32 k-points, bands at 1 k-point, spin-polarised): 73 s on 4 vCPUs (Intel Xeon).", "r²SCAN single point with band energies, 3 runs (bands at 18 k-points, spin-polarised, cell with vacuum): from 6.4 min (90 atoms, 8 k-points) to 13 min (120 atoms, 15 k-points) on 16 vCPUs (Intel Xeon), summing to 28 min.", "Together these used 152 vCPU-hours.", "These runs were for 8 cuts of its faces together."]}}